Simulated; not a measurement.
{"material": "amorphous SiO₂/largely crystalline HfO₂ with an oxide layer of 75% Ba and 25% Ga", "family": "dipole layers between amorphous silica and largely crystalline hafnia", "design": {"dopant": "Ba", "codopant": "Ga", "share": 25}, "added_cations_1e14_per_cm2": {"Ba": 5.44, "Ga": 1.81}, "method": "Learned potentials made this structure. NEP89 quenched the two films, and PET-MAD relaxed them, and then, with every mass set to 25 u, melted the middle of the stack at 5000 K, held it at 3200 K for 4.5 ps, cooled it to 1400 K in 9 ps and then to 100 K, and relaxed it. r²SCAN at 500 eV (PAW, Γ point, dipole correction) then relaxed it for up to 12 steps, towards 0.12 eV/Å. Atoms tagged 0 stayed where the potentials put them, and those tagged 2 moved as one body. The undoped stacks' and crystalline oxides' values were calculated beforehand in the DFT code, with the same PAW files. A threshold shift is the vacuum step of a blank, which is the same stack with a layer of HfO₂, less this stack's.", "check_against_measurements": "This method missed its check: for six elements, differences between mean shifts were 0.32 V off, where 0.25 was allowed and predicting no change gives 0.44. That supports a large change's direction, and not its size. The other quantities are unchecked. No measured shift was compared for Ba. No measured shift was compared for Ga.", "limits": "There is no silicon channel, gate metal or fixed charge, and the layer was put at the interface by hand. The potentials have no explicit long-range electrostatics. PET-MAD's energies favour large dipoles more than r²SCAN's do, so it probably exaggerates differences between layers. The slab's free faces can set its gap. The melt's height is fixed by an assumed volume for each oxide, which the added thickness mostly repeats.", "note": "This is one small glass. Its step scatters from glass to glass by 0.6 to 1.2 V, depending on the layer, so only the mean of many is a prediction. A state's shares are as the DFT code divides it among the atoms, and another division would give other shares.", "zero_of_the_shifts": "The blank only adds HfO₂ to HfO₂, which should shift nothing, yet its vacuum step lies 0.26 ± 0.05 V from that of the stack with no layer, for an unknown cause. So the zero of these shifts is unsure by about that much, and those from the blank were mostly more negative than the measured ones.", "threshold_shift_of_all_cells_V": {"mean": -0.986, "standard_error": 0.088, "cells": 128, "mean_from_the_stack_with_no_layer": -0.721}, "r2SCAN": {"vacuum_step_hafnia_less_silica_eV": -0.054, "slab_gap_eV": 3.768, "highest_filled_state_shares": {"O": 0.93, "Si": 0.0, "Hf": 0.04, "Ba": 0.03, "Ga": 0.0}, "lowest_empty_state_shares": {"O": 0.64, "Si": 0.11, "Hf": 0.03, "Ba": 0.2, "Ga": 0.02}, "threshold_shift_V": -1.606, "largest_force_left_eV_per_angstrom": 0.063, "dopants": {"Ba": {"effective_coordination_number": 5.46, "oxygen_bond_angstrom": 2.712, "share_of_its_oxygens_on_Si": 0.47, "share_of_its_oxygens_on_Hf": 0.5}, "Ga": {"effective_coordination_number": 3.91, "oxygen_bond_angstrom": 1.838, "share_of_its_oxygens_on_Si": 0.62, "share_of_its_oxygens_on_Hf": 0.25}}, "Si_O_Si_bridges": 44, "oxygens_on_one_Si": 8, "O_O_bonds": 0}, "structure_from_the_learned_potentials": {"cell_angstrom": [10.5, 10.5, 30.0], "elements": "O O O O O O Si O O O O Si O Si O O O O O O Si Si O O O Si O O Si Si O O Si O O O Si Si O O O Si O Si O Si O O O O O Si Si Si O O Si Si O Si O Si O Si O O O Si O O O Si O Hf Hf O O Hf O Hf Hf O O Hf O O Hf O O O O O Hf Hf Hf O O O O O O Hf O Hf O O O Hf O Hf O Hf Hf Hf O O Hf O O O O O O Hf O O O O O O O O Hf O O O Hf Hf O O Hf Hf O O Ba Ba O O Ba O O Ba O Ga O Ga O O Ba Ba O", "tags": "01110010100100101010101110010100001011001011010001100111001001001101110112221122112222222111111122212222122211122111112121111222112112212122211111111111111111111", "positions_angstrom": [[5.513, 0.102, 5.805], [9.48, 0.85, 10.12], [10.478, 6.813, 12.456], [7.349, 4.884, 11.865], [1.048, 9.253, 6.568], [4.401, 6.578, 8.693], [4.268, 3.557, 9.961], [0.268, 1.223, 5.764], [4.995, 0.158, 12.491], [9.171, 1.807, 7.75], [7.974, 6.078, 5.636], [4.082, 0.561, 13.794], [6.774, 4.021, 6.614], [9.333, 6.546, 8.377], [8.494, 0.061, 12.593], [2.059, 8.61, 8.882], [9.672, 8.858, 10.885], [5.366, 3.629, 8.696], [9.236, 6.464, 9.99], [2.837, 3.448, 9.255], [5.171, 7.644, 9.61], [8.251, 4.642, 6.414], [4.335, 4.82, 10.991], [8.006, 7.363, 12.264], [4.326, 4.239, 13.589], [6.03, 10.327, 8.819], [4.247, 4.987, 6.651], [6.432, 0.398, 10.283], [10.263, 1.562, 8.902], [2.63, 8.995, 10.35], [8.074, 7.434, 7.823], [4.642, 2.486, 6.397], [9.298, 1.867, 6.13], [9.106, 3.44, 5.692], [0.469, 0.314, 12.187], [2.879, 0.58, 6.304], [5.713, 1.224, 11.52], [1.556, 7.259, 12.717], [4.71, 0.629, 8.278], [7.489, 8.835, 5.709], [2.68, 1.086, 13.188], [4.408, 0.924, 6.688], [1.809, 8.266, 11.496], [1.878, 1.018, 11.803], [7.22, 0.104, 7.765], [4.148, 5.412, 12.527], [5.75, 8.758, 8.582], [9.016, 5.047, 7.803], [2.831, 7.26, 6.748], [1.603, 2.532, 11.362], [2.557, 0.093, 10.639], [1.318, 0.357, 6.684], [1.547, 7.996, 7.475], [1.457, 3.698, 10.187], [2.744, 6.171, 12.8], [1.167, 5.144, 10.621], [7.268, 7.373, 6.389], [4.265, 6.544, 7.071], [6.357, 6.899, 10.372], [5.257, 3.793, 7.083], [1.049, 0.831, 8.221], [6.76, 6.346, 11.863], [5.643, 7.14, 6.429], [7.098, 10.354, 6.153], [4.647, 2.214, 10.777], [4.154, 8.469, 10.541], [0.276, 7.023, 7.757], [9.572, 10.383, 11.461], [6.645, 2.243, 12.373], [0.158, 3.055, 9.348], [8.124, 0.929, 5.492], [9.396, 7.336, 11.364], [5.75, 1.916, 20.74], [0.477, 1.813, 24.078], [0.478, 7.068, 24.076], [5.73, 2.966, 24.499], [9.169, 7.084, 20.665], [5.813, 3.273, 19.248], [9.231, 8.218, 24.5], [9.228, 9.653, 22.972], [0.594, 0.784, 20.449], [9.234, 9.877, 20.791], [2.223, 8.215, 24.502], [7.477, 7.069, 24.081], [7.477, 0.564, 22.491], [3.977, 0.564, 22.489], [2.228, 4.402, 22.979], [5.728, 8.217, 24.508], [9.228, 5.775, 24.449], [5.618, 8.267, 17.204], [8.461, 0.59, 15.741], [7.392, 2.059, 18.725], [5.678, 8.529, 19.126], [2.239, 8.82, 18.808], [7.478, 0.721, 20.373], [7.552, 7.302, 18.778], [7.481, 3.29, 22.684], [3.978, 5.815, 22.494], [0.481, 5.806, 22.496], [9.368, 1.904, 20.371], [0.479, 3.281, 22.687], [3.977, 7.066, 24.08], [5.725, 0.526, 24.446], [2.227, 9.651, 22.971], [0.812, 0.066, 15.471], [0.478, 8.53, 22.678], [2.23, 5.773, 24.45], [5.729, 4.406, 22.975], [9.161, 4.555, 20.825], [3.998, 0.824, 20.292], [2.187, 1.928, 20.169], [5.727, 9.654, 22.977], [9.231, 4.404, 22.978], [7.504, 5.979, 20.344], [7.4, 9.848, 18.918], [9.434, 8.913, 17.179], [10.033, 0.344, 16.909], [5.72, 9.916, 20.845], [2.226, 2.963, 24.507], [7.448, 4.601, 18.741], [3.978, 3.289, 22.69], [0.13, 4.722, 18.73], [2.228, 5.043, 20.726], [4.1, 5.83, 20.334], [5.77, 4.565, 20.869], [9.227, 0.523, 24.444], [3.979, 8.537, 22.691], [0.477, 0.556, 22.493], [5.776, 7.061, 20.565], [3.815, 9.834, 14.789], [7.477, 5.816, 22.496], [6.988, 3.752, 15.054], [9.143, 8.536, 19.133], [9.228, 2.965, 24.504], [5.726, 5.775, 24.449], [4.409, 2.041, 18.547], [7.478, 1.82, 24.074], [0.336, 5.879, 20.336], [7.477, 8.537, 22.69], [2.226, 0.521, 24.443], [3.977, 1.816, 24.075], [9.124, 3.349, 18.977], [2.224, 9.892, 20.817], [3.609, 7.454, 19.356], [6.069, 5.894, 16.586], [9.251, 8.796, 14.462], [4.873, 1.689, 14.636], [5.397, 6.49, 12.755], [7.959, 3.564, 10.026], [4.488, 4.802, 18.606], [10.186, 2.268, 17.624], [2.245, 3.366, 18.024], [4.056, 9.959, 18.826], [2.147, 9.268, 15.302], [2.26, 8.553, 16.929], [5.762, 3.17, 13.899], [0.671, 7.591, 19.311], [1.394, 8.069, 14.107], [8.877, 2.321, 14.026], [5.921, 0.351, 16.689], [0.571, 10.276, 18.724]]}, "structure_after_r2SCAN": {"cell_angstrom": [10.5, 10.5, 30.0], "elements": "O O O O O O Si O O O O Si O Si O O O O O O Si Si O O O Si O O Si Si O O Si O O O Si Si O O O Si O Si O Si O O O O O Si Si Si O O Si Si O Si O Si O Si O O O Si O O O Si O Hf Hf O O Hf O Hf Hf O O Hf O O Hf O O O O O Hf Hf Hf O O O O O O Hf O Hf O O O Hf O Hf O Hf Hf Hf O O Hf O O O O O O Hf O O O O O O O O Hf O O O Hf Hf O O Hf Hf O O Ba Ba O O Ba O O Ba O Ga O Ga O O Ba Ba O", "tags": "01110010100100101010101110010100001011001011010001100111001001001101110112221122112222222111111122212222122211122111112121111222112112212122211111111111111111111", "positions_angstrom": [[5.513, 0.102, 5.805], [9.506, 0.801, 10.117], [10.477, 6.685, 12.425], [7.366, 4.875, 11.862], [1.048, 9.253, 6.568], [4.401, 6.578, 8.693], [4.277, 3.5, 9.958], [0.268, 1.223, 5.764], [5.005, 0.082, 12.456], [9.171, 1.807, 7.75], [7.974, 6.078, 5.636], [4.128, 0.44, 13.8], [6.774, 4.021, 6.614], [9.333, 6.546, 8.377], [8.501, -0.084, 12.592], [2.059, 8.61, 8.882], [9.772, 8.81, 10.888], [5.366, 3.629, 8.696], [9.247, 6.44, 9.977], [2.837, 3.448, 9.255], [5.18, 7.64, 9.605], [8.251, 4.642, 6.414], [4.401, 4.725, 11.013], [8.025, 7.345, 12.224], [4.51, 4.138, 13.629], [6.03, 10.327, 8.819], [4.247, 4.987, 6.651], [6.466, 0.367, 10.272], [10.263, 1.562, 8.902], [2.625, 8.921, 10.375], [8.074, 7.434, 7.823], [4.642, 2.486, 6.397], [9.298, 1.867, 6.13], [9.106, 3.44, 5.692], [0.456, 0.355, 12.226], [2.879, 0.58, 6.304], [5.724, 1.161, 11.507], [1.591, 7.037, 12.671], [4.71, 0.629, 8.278], [7.489, 8.835, 5.709], [2.733, 1.037, 13.218], [4.408, 0.924, 6.688], [1.855, 8.097, 11.492], [1.901, 0.986, 11.844], [7.22, 0.104, 7.765], [4.24, 5.292, 12.559], [5.75, 8.758, 8.582], [9.016, 5.047, 7.803], [2.831, 7.26, 6.748], [1.686, 2.504, 11.37], [2.52, 0.007, 10.695], [1.318, 0.357, 6.684], [1.547, 7.996, 7.475], [1.477, 3.672, 10.21], [2.782, 5.951, 12.801], [1.199, 5.117, 10.65], [7.268, 7.373, 6.389], [4.265, 6.544, 7.071], [6.371, 6.884, 10.345], [5.257, 3.793, 7.083], [1.049, 0.831, 8.221], [6.773, 6.332, 11.834], [5.643, 7.14, 6.429], [7.098, 10.354, 6.153], [4.654, 2.14, 10.747], [4.168, 8.453, 10.543], [0.276, 7.023, 7.757], [9.598, 10.329, 11.473], [6.69, 2.155, 12.336], [0.161, 3.039, 9.39], [8.124, 0.929, 5.492], [9.427, 7.295, 11.35], [6.055, 1.248, 20.736], [0.799, 1.114, 24.065], [0.8, 6.368, 24.063], [6.052, 2.267, 24.487], [9.495, 6.424, 20.628], [6.121, 2.614, 19.249], [9.553, 7.518, 24.488], [9.55, 8.953, 22.96], [0.895, 0.094, 20.45], [9.554, 9.194, 20.787], [2.544, 7.516, 24.49], [7.799, 6.37, 24.068], [7.799, -0.136, 22.479], [4.298, -0.136, 22.477], [2.549, 3.702, 22.967], [6.05, 7.518, 24.496], [9.55, 5.076, 24.437], [5.948, 7.744, 17.172], [8.585, 0.035, 15.822], [7.71, 1.419, 18.74], [6.015, 7.905, 19.125], [2.559, 8.18, 18.785], [7.8, 0.06, 20.37], [7.849, 6.661, 18.772], [7.803, 2.59, 22.672], [4.299, 5.115, 22.482], [0.802, 5.107, 22.484], [9.692, 1.229, 20.363], [0.801, 2.581, 22.674], [4.299, 6.366, 24.068], [6.046, -0.174, 24.434], [2.548, 8.951, 22.958], [0.908, -0.356, 15.489], [0.799, 7.831, 22.665], [2.552, 5.074, 24.438], [6.051, 3.707, 22.962], [9.485, 3.891, 20.82], [4.3, 0.173, 20.294], [2.484, 1.24, 20.142], [6.049, 8.955, 22.964], [9.553, 3.705, 22.966], [7.818, 5.327, 20.349], [7.748, 9.22, 18.899], [9.69, 8.259, 17.124], [10.181, -0.241, 16.976], [6.049, 9.239, 20.824], [2.547, 2.263, 24.495], [7.761, 3.964, 18.74], [4.3, 2.589, 22.677], [0.419, 4.093, 18.715], [2.552, 4.38, 20.676], [4.418, 5.187, 20.311], [6.08, 3.903, 20.86], [9.548, -0.176, 24.432], [4.3, 7.838, 22.679], [0.799, -0.143, 22.48], [6.088, 6.408, 20.546], [3.865, 9.658, 14.725], [7.798, 5.116, 22.484], [7.205, 3.456, 15.016], [9.488, 7.879, 19.108], [9.55, 2.266, 24.492], [6.048, 5.076, 24.436], [4.707, 1.398, 18.548], [7.8, 1.12, 24.061], [0.664, 5.223, 20.319], [7.798, 7.838, 22.677], [2.548, -0.179, 24.43], [4.298, 1.116, 24.063], [9.424, 2.712, 19.009], [2.531, 9.202, 20.776], [3.93, 6.797, 19.28], [6.481, 5.352, 16.704], [9.276, 8.369, 14.514], [4.974, 1.514, 14.661], [5.411, 6.457, 12.724], [7.937, 3.488, 10.087], [4.828, 4.162, 18.599], [10.459, 1.671, 17.62], [2.545, 2.768, 18.009], [4.377, 9.324, 18.825], [2.279, 8.906, 15.296], [2.57, 8.131, 16.873], [5.895, 2.982, 13.908], [1.007, 6.92, 19.257], [1.45, 7.786, 14.093], [9.035, 1.892, 14.22], [5.994, -0.242, 16.668], [0.788, 9.59, 18.716]]}, "run_times": ["melt and quench of 2 cells with the learned potential PET-MAD, 64 runs (161 atoms): 2,061 to 5,702 s each on 4 vCPUs (AMD EPYC, Intel Xeon).", "r²SCAN relaxation, 128 runs (161 atoms): 118 to 1,322 s each on 16 vCPUs (AMD EPYC, Intel Xeon).", "HSE06 single point, 4 runs (161 atoms): 533 to 965 s each on 16 vCPUs (AMD EPYC, Intel Xeon)."]}